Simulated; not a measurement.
{"series": "RuI3*, on the clean faces of conductors", "what_changes": "the face", "about": "These values are gathered from the members' own records, and the series may have further members that aren't given here. A pair of members is compared in the methods that have both. The methods disagree on it if two put it in opposite orders, each by more than any stated margin, and it's otherwise too close to tell if one is within that margin. Signs are counted likewise. A percentage is null where the mean size is within the margin. Agreement between methods doesn't show that they're right.", "quantities": [{"quantity": "the energy of RuI3(g) → RuI3*, in eV", "methods_and_checks": ["Plane-wave PAW DFT. rev-vdW-DF2 made the structures and vibrations, from starts that learned potentials proposed, and r²SCAN+rVV10, optB88-vdW and RPBE are single points on those structures. optB88-vdW is close kin to rev-vdW-DF2, so their agreement shows little, and RPBE has no dispersion, so it binds large fragments too weakly. A star marks what is adsorbed. Each fragment is alone in its cell on a clean face, where a film that grows is crowded and rough. Energies are electronic, with no zero-point energy unless they say so. Against 9 binding energies of H, O and small molecules on Ru, Rh and Ir, derived from measurements, the mean absolute error was 0.33 eV (29% of the mean size) in rev-vdW-DF2, 0.49 (43%) in r²SCAN+rVV10, 0.33 (29%) in optB88-vdW and 0.29 (25%) in RPBE. In rev-vdW-DF2, all of them were too strong. RPBE's error is mostly that of NH₃ and two alkanes, which it binds too weakly or not at all. In rev-vdW-DF2, 7 differences between them of over 0.2 eV (0.61 on average) were 25% off, and 100% had the right sign. So rev-vdW-DF2 missed our pass mark (0.2 eV and 25%, with differences under 50% off and 85% right in sign). Trends between faces are barely tested. No measured case had a halogen, a precursor or a large ligand, or was on Mo or a compound. In all 26 whole reactions that were checked against tabulated enthalpies (of metal halides, carbonyls and RuO₄), all four methods put the way from the gaseous precursor to the film too far uphill, by a mean 1.6 to 1.9 eV a molecule (47% to 57% of the mean size). Their spread doesn't show this error, and how it's shared among the steps is unknown."], "members": [{"member": "CsCl-type RuSi(110)", "rev-vdW-DF2": -5.49, "r²SCAN+rVV10": -5.46, "optB88-vdW": -5.23, "RPBE": -3.4}, {"member": "RuAl(100)", "note": "In DFT 2 of its 3 starts didn't stay whole, and the lowest of those became RuI2* + I*, so this minimum may be a high and short-lived one, whose energy is no guide to how strongly the face binds it.", "rev-vdW-DF2": -5.75, "r²SCAN+rVV10": -5.28, "optB88-vdW": -5.76, "RPBE": -4.42}], "agreement": {"margin": 0.05, "all methods but RPBE": {"on_each_member's_sign": {"agree": 2, "disagree": 0}, "on_each_pair's_order": {"agree": 0, "disagree": 1}}, "all methods": {"on_each_member's_sign": {"agree": 2, "disagree": 0}, "on_each_pair's_order": {"agree": 0, "disagree": 1}}, "r²SCAN+rVV10 against rev-vdW-DF2": {"on_each_member's_sign": {"agree": 2, "disagree": 0}, "on_each_pair's_order": {"agree": 0, "disagree": 1}, "mean_difference": 0.25, "mean_absolute_difference_as_percent_of_the_mean_size": 4.4, "mean_absolute_difference_in_changes_between_members_as_percent_of_their_mean_size": 169.2}, "optB88-vdW against rev-vdW-DF2": {"on_each_member's_sign": {"agree": 2, "disagree": 0}, "on_each_pair's_order": {"agree": 1, "disagree": 0}, "mean_difference": 0.125, "mean_absolute_difference_as_percent_of_the_mean_size": 2.4, "mean_absolute_difference_in_changes_between_members_as_percent_of_their_mean_size": 103.8}, "RPBE against rev-vdW-DF2": {"on_each_member's_sign": {"agree": 2, "disagree": 0}, "on_each_pair's_order": {"agree": 1, "disagree": 0}, "mean_difference": 1.71, "mean_absolute_difference_as_percent_of_the_mean_size": 30.4, "mean_absolute_difference_in_changes_between_members_as_percent_of_their_mean_size": 292.3}}}]}